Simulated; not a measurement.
{"formula": "SrLaSi2", "space_group": "Amm2", "property": "magnetic ground state among collinear orders", "method": {"name": "r²SCAN", "program": "dft", "known_error": "On metals with no moment on V to Ni or in an f shell in our tests, it told rightly whether a magnet has a net moment or is an antiferromagnet in 4 of 7, gave moments to 7 of 18 that have no magnetic order, and made weak magnets' moments several times too large. Its competing phases and elements may have used any of our builds. Put on one zero, their energies agreed within 0.13 meV per atom in nine of ten, but about one magnetic run in fifty ended in another state."}, "notes": ["The moments are spins alone, and a site's is that within a sphere whose radius is about 0.4 of its atom's shortest bond.", "The polarisation is averaged over about 0.1 eV."], "caution": "Some of these results are doubtful; see the notes after them.", "values": {"magnetic_order": "ferromagnetic", "kind_of_order_is_decided_in_this_method": false, "net_moment_μB_per_formula_unit": 0.61, "magnetisation_T": 0.067, "site_moments_μB": {"Sr": 0.05, "La": 0.13}, "spin_polarisation_at_fermi_level_percent": 6, "list_of_orders": [{"order": "parallel spins", "energy_meV_per_magnetic_atom": 0}, {"order": "no moments", "energy_meV_per_magnetic_atom": 14.3}]}, "structure": {"cell": {"a": 4.005, "b": 4.661, "c": 11.395}, "sites": [["Sr", "2a", 0, 0, 0], ["La", "2b", 0.5, 0, 0.2818], ["Si", "2a", 0, 0, 0.7113], ["Si", "2b", 0.5, 0, 0.581]], "relaxed_in": "r²SCAN", "starting_structure": "a calculated one from the Alexandria database"}, "ground_state": {"method": "r²SCAN", "program": "dft", "energy_above_hull_meV_per_atom": 34}, "notes_on_the_results": {"notes": ["By their coarse meshes of k-points, the list's energies can be several meV off.", "Another structure of this formula, one built by analogy with a form of BaLaSi₂, in space group Cmcm, lies 29 meV per atom below the crystal.", "The magnetic order is undecided, since a rougher run with opposed spins, which are slight within the atomic spheres, ended near or below parallel spins and wasn't followed up. The values are for the lowest of the other states. DFT often gives a metal weak moments that the real one lacks, so this one's may not be real.", "No state is clearly lower than this one, of those found from six collinear starts. The list's distances and energies, per La, are from rougher runs with fewer k-points, on the structure relaxed from parallel spins. With the two compared states relaxed and with the full k-points, the best other state lies 13.4 meV per La higher. Most of the moment lies outside the spheres of the atoms that count as magnetic, so these energies aren't couplings between those atoms' spins. One rougher run, whose opposed spins are slight within the atomic spheres, ended 1.6 meV per La below parallel spins, and isn't counted among the other states. So parallel spins may lead by less or not at all."]}}